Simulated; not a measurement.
{"formula": "Ti3Mn3Ge2Si", "space_group": "P-62m", "property": "relaxed structure and formation energy", "method": {"name": "r²SCAN", "program": "dft", "known_error": "On magnetic metals in our tests, it missed measured formation enthalpies by 0.08 eV per atom and volumes by 2% on average. Its competing phases and elements may have used one too. Put on one zero, their energies agreed within 0.13 meV per atom in nine of ten, but about one magnetic run in fifty ended in another state."}, "notes": ["A learned potential took the relaxation's first steps, and DFT finished it. No distortion of lower symmetry was looked for, except any that an order of spins or orbitals brings, so the crystal may be unstable against one.", "The hull is built from a list of measured and predicted phases of these elements, in the same method. Most of those were relaxed by a learned potential and then loosely by DFT, which in a few left the potential's cell as it was.", "In our tests the cohesive energies of 22 transition metals missed by 0.4 eV per atom on average, and a compound carries its elements' errors in proportion.", "The states at the Fermi level are averaged over about 0.1 eV.", "Our list of phases has no other structure of this formula, so none was compared.", "r²SCAN can give a metal moments that are too large, or that the real one lacks, and can choose the wrong order.", "r²SCAN's large moments on Mn made several metals' volumes over 5% too large in our tests."], "structure": {"cell": {"a": 6.546, "c": 3.599}, "sites": [["Ti", "3f", 0.41, 0, 0], ["Mn", "3g", 0.7542, 0, 0.5], ["Ge", "2d", "1/3", "2/3", 0.5], ["Si", "1a", 0, 0, 0]], "relaxed_in": "r²SCAN", "before_relaxation": {"source": "a calculated one from the Open Quantum Materials Database", "space_group": "P-62m", "cell": {"a": 6.599, "c": 3.21}, "sites": [["Ti", "3f", 0.398, 0, 0], ["Mn", "3g", 0.747, 0, 0.5], ["Ge", "2d", "1/3", "2/3", 0.5], ["Si", "1a", 0, 0, 0]]}}, "values": {"formation_energy_eV_per_atom": -0.626, "energy_above_hull_meV_per_atom": 0, "cohesive_energy_eV_per_atom": 4.64, "band_gap_eV": 0.0, "states_at_fermi_level_per_eV_per_atom": 0.42, "unenhanced_sommerfeld_coefficient_mJ_per_K2_per_mol_of_atoms": 0.99, "density_g_per_cm3": 5.99, "volume_Å3_per_atom": 14.84, "magnetic_order": "ferrimagnetic", "kind_of_order_is_decided_in_this_method": true, "net_moment_μB_per_formula_unit": 7.63, "dimensions_of_bonding": 3, "is_polar": false, "nearest_neighbours_Å": {"Mn–Si": 2.41, "Mn–Ge": 2.52, "Ti–Ge": 2.68}, "neighbours": {"Ti": "4 Ge at 2.68 Å, 1 Si at 2.68 Å, 6 Mn (2 at 2.88 and 4 at 2.95 Å) and 4 Ti at 3.43 Å", "Mn": "2 Si at 2.41 Å, 2 Ge at 2.52 Å, 2 Mn at 2.79 Å and 6 Ti (2 at 2.88 and 4 at 2.95 Å)", "Ge": "3 Mn at 2.52 Å and 6 Ti at 2.68 Å", "Si": "6 Mn at 2.41 Å and 3 Ti at 2.68 Å"}, "shortest_distances_of_other_pairs_Å": {"Ge–Ge": 3.6, "Si–Si": 3.6}, "lowest_mixture_of_other_formulas": [{"formula": "TiMnGe", "space_group": "P-62m", "share_of_atoms": 0.667, "formation_energy_eV_per_atom": -0.582, "structure_is_from": "the Materials Project"}, {"formula": "TiMnSi", "space_group": "P-62m", "share_of_atoms": 0.333, "formation_energy_eV_per_atom": -0.667, "structure_is_by_analogy": true}], "energy_above_that_mixture_meV_per_atom": -16}, "notes_on_the_results": {"notes": ["The formation energy is relative to ω-Ti (lower in r²SCAN than its usual form), antiferromagnetic δ-Mn (lower in r²SCAN than its usual form), diamond Ge and diamond Si."]}, "run_times": {"relaxation_and_ground_state": ["The learned potential PET-OMat, first guess at the structure, which DFT may not use (9 atoms): 14 s on 4 vCPUs (AMD EPYC).", "r²SCAN single point, 3 runs (9 atoms, spin-polarised): from 29 s (112 k-points) to 59 s (396 k-points, light settings) on 4 vCPUs (AMD EPYC), summing to 2.4 min.", "r²SCAN relaxation, 4 runs (spin-polarised): from 24 s (9 atoms, 360 k-points, 4 steps) to 64 s (18 atoms, 144 k-points, 7 steps) on 16 vCPUs (AMD EPYC), summing to 2.6 min.", "r²SCAN single point, 6 runs (spin-polarised): from 17 s (9 atoms, 432 k-points, light settings) to 49 s (18 atoms, 6×6×6 k-mesh, light settings) on 4 vCPUs (AMD EPYC), summing to 3.4 min.", "r²SCAN single point, 11 runs (spin-polarised): from 17 s (18 atoms, 6×6×6 k-mesh, light settings) to 39 s (18 atoms, 216 k-points, light settings) on 16 vCPUs (AMD EPYC), summing to 4.9 min.", "r²SCAN single point with band energies (9 atoms, 896 k-points, bands at 148 k-points, spin-polarised): 25 s on 16 vCPUs (AMD EPYC).", "Together these used 2.5 vCPU-hours."]}}